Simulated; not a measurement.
{"formula": "Ta4Ru5Zn", "space_group": "P4/mmm", "property": "magnetic ground state among collinear orders", "method": {"name": "r²SCAN", "program": "dft", "known_error": "On metals with no moment on V to Ni or in an f shell in our tests, it told rightly whether a magnet has a net moment or is an antiferromagnet in 4 of 7, gave moments to 7 of 18 that have no magnetic order, and made weak magnets' moments several times too large. Its competing phases and elements may have used any of our builds. Put on one zero, their energies agreed within 0.13 meV per atom in nine of ten, but about one magnetic run in fifty ended in another state."}, "notes": ["The moments are spins alone, and a site's is that within a sphere whose radius is about 0.4 of its atom's shortest bond.", "A label such as Ta1 counts that element's sites, in the structure's order.", "The values with spin–orbit coupling rest on a further run, with no atom moved and the spins started along c. All the others leave it out.", "The polarisation is averaged over about 0.1 eV.", "The magnetic orders were compared without spin–orbit coupling, which is strong on Ru, and can change which is lowest."], "caution": "Some of these results are doubtful; see the notes after them.", "values": {"magnetic_order": "ferromagnetic", "kind_of_order_is_decided_in_this_method": false, "net_moment_μB_per_formula_unit": 1.09, "magnetisation_T": 0.083, "site_moments_μB": {"Ta1": 0.04, "Ru1": 0.47, "Ru2": 0.29}, "spin_polarisation_at_fermi_level_percent": 52, "with_spin_orbit": {"sizes_of_spin_moments_μB": {"Ru": {"from": 0.02, "to": 0.47}}, "net_spin_moment_μB_per_formula_unit": 0.97}, "without_it_on_the_same_k_points": {"sizes_of_spin_moments_μB": {"Ru": {"from": 0.02, "to": 0.48}}, "net_spin_moment_μB_per_formula_unit": 0.99}, "list_of_orders": [{"order": "parallel spins", "energy_meV_per_magnetic_atom": 0}, {"order": "spins opposed in none of the Ru1–Ru2 pairs at 3.13 Å, none of the Ru1–Ru1 pairs at 3.16 Å and all of the Ru2–Ru2 pairs at 9.07 Å", "energy_meV_per_magnetic_atom": 0.3}, {"order": "parallel spins with other moments on Ru", "energy_meV_per_magnetic_atom": 3.0}, {"order": "spins opposed in all of the Ru1–Ru2 pairs at 3.13 Å, none of the Ru1–Ru1 pairs at 3.16 Å and all of the Ru2–Ru2 pairs at 9.07 Å", "energy_meV_per_magnetic_atom": 3.7}]}, "structure": {"cell": {"a": 3.16, "c": 15.322}, "sites": [["Ta", "2g", 0, 0, 0.1023], ["Ta", "2g", 0, 0, 0.3114], ["Ru", "1c", 0.5, 0.5, 0], ["Ru", "2h", 0.5, 0.5, 0.204], ["Ru", "2h", 0.5, 0.5, 0.402], ["Zn", "1b", 0, 0, 0.5]], "relaxed_in": "r²SCAN", "starting_structure": "a calculated one from the Open Quantum Materials Database"}, "ground_state": {"method": "r²SCAN", "program": "dft", "energy_above_hull_meV_per_atom": 46}, "notes_on_the_results": {"notes": ["By their coarse meshes of k-points, the list's energies can be several meV off.", "The magnetic order is undecided, since the lowest states are too close to rank with confidence. One of them has opposed spins and no net moment, and the values are for another. DFT often gives a metal weak moments that the real one lacks, so this one's may not be real.", "This is the lowest state found from 15 collinear starts. The list's distances and energies, per magnetic atom, are from rougher runs with fewer k-points, on the structure relaxed from parallel spins. With the full k-points, and relaxed only where that promised a gain, the best other state lies 0.3 meV per magnetic atom higher. The list leaves out further states, from +4.0 up. The atoms that count as magnetic here are 3/5 of the Ru."]}}